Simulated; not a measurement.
{"formula": "Y2NbPd9", "space_group": "P4/mmm", "property": "Bader charges", "method": {"name": "r²SCAN, with Bader's analysis of the density", "program": "our DFT code", "known_error": "In our tests on over 100 crystals, our DFT code's and VASP's mean charges of an element differed by 0.01 e in the median, and by about 0.3 e at most, in perchlorates, where our DFT code's match a calculation with all the electrons."}, "notes": ["Sites are numbered by element in the order of the structure's list, and are given only where an element's atoms differ by 0.05 e or more.", "A Bader charge is not an oxidation state: in a salt it's usually smaller, and in an alloy it also counts how the atoms share the space.", "Our own script averages the atoms' charges, and gives any maximum of the density on a bond between two like atoms of a non-metal or metalloid to those atoms.", "Electrons between the atoms, as in an electride, count as an atom's unless the density has a maximum there."], "structure": {"cell": {"a": 4.036, "c": 12.142}, "sites": [["Y", "2g", 0, 0, 0.3332], ["Nb", "1a", 0, 0, 0], ["Pd", "1c", 0.5, 0.5, 0], ["Pd", "2e", 0, 0.5, 0.5], ["Pd", "2h", 0.5, 0.5, 0.3263], ["Pd", "4i", 0, 0.5, 0.1532]], "relaxed_in": "r²SCAN", "starting_structure": "a calculated one from the Alexandria database"}, "values": {"mean_charges_e": {"Y": 1.72, "Nb": 1.52, "Pd": -0.55}, "charges_of_unlike_sites_e": {"Pd1": -0.42, "Pd2": -0.6, "Pd3": -0.62, "Pd4": -0.53}, "mean_basin_volumes_Å3": {"Y": 13.1, "Nb": 12.9, "Pd": 17.6}}, "ground_state": {"method": "r²SCAN", "program": "our DFT code", "energy_above_hull_meV_per_atom": 0, "magnetic_order": "none"}, "run_times": {"this_property": ["Our DFT code, r²SCAN single point with Bader charges (12 atoms, 432 k-points): 35 s on 4 vCPUs (AMD EPYC)."]}}